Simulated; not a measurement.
{"formula": "Ag2InAlTe4", "space_group": "I-4", "property": "point defect", "of": {"defect": "N on Te's site"}, "method": {"name": "r²SCAN+rVV10 supercell at one k-point, searched from several starting structures in PBEsol, corrected for its size, and set against HSE06's band edges", "program": "VASP 6.6.1, with our DFT code for the band edges and the permittivity, and pydefect 0.10.1 for the correction", "known_error": "Twenty-four acceptors' levels were 0.26 eV from measured ones on average, and mostly too deep; formation energies were 0.5 eV off for Schottky and Frenkel pairs, nearly all in halides, and a like calculation of neutral oxygen vacancies was 0.8 eV off."}, "notes": ["Charges from +1 to −1 were calculated, in a supercell of 48 atoms whose images lie 11.9 Å apart. There, at one mean-value k-point, away from Γ, VASP relaxed eight defect structures with PBEsol, and then, with r²SCAN+rVV10, the best at each charge that the defect held. A relaxation stops, often at its first step in the second functional, once it is predicted to gain under 4 meV more in the first or 8 meV in the second, and that gain is counted. One that runs out of steps may have up to 50 meV left. The size correction (after Kumagai and Oba) uses a static permittivity of 10.6 to 10.9 by axis.", "N₂ is taken as no richer than at 1000 K and 1 bar, and all else is at 0 K.", "Only the nearest neighbours are listed, so longer bonds may be left out.", "The remaining notes are on the crystal's structure and ground state.", "r²SCAN+rVV10 puts Cu's and Ag's filled d levels too high, so such a compound's gap is typically 0.6 to 1.1 eV too narrow, and can close.", "With spin–orbit coupling a gap in r²SCAN+rVV10 is usually too narrow, so it needn't be nearer the real one than the gap without."], "caution": "Some of these results are doubtful; see the notes after them.", "values": {"host_band_gap_eV": 1.52, "stable_charges": [0, -1], "transition_levels": [{"charges": "0/-1", "above_valence_band_eV": 0.05, "below_conduction_band_eV": 1.48, "kind": "shallow acceptor"}], "formation_energy_with_fermi_level_at_valence_band_top_eV": {"0": 4.2, "-1": 4.24}, "formation_energy_with_fermi_level_in_mid_gap_eV": 3.48, "growth_for_these_energies": {"favours_the_defect": "most", "chemical_potentials_from_elements_at_0_K_eV": {"N": -1.89, "Te": 0.0}, "in_equilibrium_with": ["elemental Te", "solid AgInTe₂ from the Materials Project", "solid Ag₂Te from the Materials Project", "solid AlN from the Materials Project"]}}, "structure": {"cell": {"a": 6.407, "c": 12.401}, "sites": [["Ag", "2a", 0, 0, 0], ["Ag", "2c", 0, 0.5, 0.25], ["In", "2b", 0, 0, 0.5], ["Al", "2d", 0, 0.5, 0.75], ["Te", "8g", 0.2374, 0.2584, 0.8693]], "relaxed_in": "r²SCAN+rVV10", "starting_structure": "a calculated one, made by putting other elements into a structure from the Materials Project or the Crystallography Open Database and relaxing it with the learned potential PET-OMat"}, "ground_state": {"method": "r²SCAN+rVV10", "program": "our DFT code", "energy_above_hull_meV_per_atom": 0, "magnetic_order": "none"}, "notes_on_the_results": {"notes": ["Aligned by the mean electrostatic potential, HSE06's valence-band top lies 0.29 eV below r²SCAN+rVV10's, and its conduction-band bottom 0.15 eV above r²SCAN+rVV10's, whose gap is 1.08 eV with the supercell's settings. These values leave out spin–orbit coupling, which narrows the ground state's gap by 0.18 eV. Unless it is said below, a deep level stays put while those edges move, so its depth changes by that edge's shift.", "The level (0/−1) is shallow: no deeper state of its hole was found by a search that began in PBEsol, and a hydrogen-like model with a calculated band mass of 0.38 free-electron masses binds it by roughly 0.046 eV.", "At a charge of −1, it has 1 Al at 1.81 Å, 1 In at 2.13 Å and 2 Ag at 2.24 Å, where Te had 1 Al at 2.63 Å, 2 Ag at 2.78 Å and 1 In at 2.80 Å, and lies 0.4 Å off the site, and 2 Ag atoms have moved 0.8 Å towards the defect's site.", "With the Fermi level at the valence-band top, the formation energy is 5.51 eV at a charge of +1. By these runs that charge is never stable, and in a larger cell the defect may not keep it."]}, "run_times": {"this_property": ["Our DFT code, r²SCAN single point, 2 runs (8 atoms): 15 s (36 k-points) and 30 s (144 k-points) on 4 vCPUs (Intel Xeon).", "Our DFT code, r²SCAN single point with band energies, 3 runs (8 atoms): from 8 s (36 k-points, bands at 3 k-points) to 37 s (36 k-points, bands at 49 k-points) on 4 vCPUs, summing to 64 s.", "Our DFT code, HSE06 single point with band energies (8 atoms, 75 k-points, bands at 3 k-points): 99 s on 16 vCPUs (AMD EPYC).", "Our DFT code, r²SCAN DFPT Γ-point phonons, permittivity and Born charges with their ground state (8 atoms, 5×5×5 k-mesh, 7×7×7 k-mesh for the density and further k-points of its own for the field's response): 2.3 min on 16 vCPUs (AMD EPYC).", "pydefect, finite-size charge corrections, 7 runs: 2 to 3 s each on 4 vCPUs (AMD EPYC), summing to 16 s.", "Its runs, timed or not, include those on the perfect crystal, and any on an element, but not those behind its hull of competing phases."]}}